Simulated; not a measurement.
{"formula": "KNaIn2Cl8", "space_group": "I-4", "property": "electric field gradients and quadrupole couplings", "method": {"name": "r²SCAN+rVV10", "program": "dft", "known_error": "In our tests on 74 crystals, 83 quadrupole couplings of various elements lay typically 10% from the measured ones, and within 25% four times in five, though small ones can be far off."}, "notes": ["The gradients are for atoms at rest. Vzz is the tensor's principal value of largest size. A coupling is the size of eQVzz/h, for the isotope's tabulated quadrupole moment Q (Stone, IAEA, INDC(NDS)-0833, 2021). A site's number counts its element's sites in the structure's order.", "Spin–orbit coupling is left out, which can move the gradients at and beside In. In our tests it moved some heavy elements' by next to nothing, and Bi's in Bi₂Se₃ by over half.", "The remaining notes are on the crystal's structure and ground state.", "The gap of a halide in r²SCAN+rVV10 is typically 25 to 35% too narrow, by our tests."], "values": {"sites": {"K": {"Vzz_1e21_V_per_m2": 0.024, "asymmetry": 0.0, "isotope": "39K", "quadrupole_coupling_size_MHz": 0.036, "highest_NQR_line_MHz": 0.018}, "Na": {"Vzz_1e21_V_per_m2": 0.135, "asymmetry": 0.0, "isotope": "23Na", "quadrupole_coupling_size_MHz": 0.338, "highest_NQR_line_MHz": 0.169}, "In1": {"Vzz_1e21_V_per_m2": 2.48, "asymmetry": 0.0, "isotope": "115In", "quadrupole_coupling_size_MHz": 46.3, "highest_NQR_line_MHz": 7.72}, "In2": {"Vzz_1e21_V_per_m2": 6.53, "asymmetry": 0.0, "isotope": "115In", "quadrupole_coupling_size_MHz": 122, "highest_NQR_line_MHz": 20.3}, "Cl1": {"Vzz_1e21_V_per_m2": 16.6, "asymmetry": 0.03, "Vzz_axis": "towards a neighbouring In", "isotope": "35Cl", "quadrupole_coupling_size_MHz": 32.9, "highest_NQR_line_MHz": 16.4}, "Cl2": {"Vzz_1e21_V_per_m2": 16.5, "asymmetry": 0.15, "Vzz_axis": "towards a neighbouring In", "isotope": "35Cl", "quadrupole_coupling_size_MHz": 32.6, "highest_NQR_line_MHz": 16.4}}}, "structure": {"cell": {"a": 6.656, "c": 14.691}, "sites": [["K", "2a", 0, 0, 0], ["Na", "2c", 0, 0.5, 0.25], ["In", "2b", 0, 0, 0.5], ["In", "2d", 0, 0.5, 0.75], ["Cl", "8g", 0.1653, 0.2498, 0.4106], ["Cl", "8g", 0.177, 0.7538, 0.8327]], "relaxed_in": "r²SCAN+rVV10", "starting_structure": "a calculated one from the Alexandria database"}, "ground_state": {"method": "r²SCAN+rVV10", "program": "dft", "energy_above_hull_meV_per_atom": 38, "magnetic_order": "none"}, "notes_on_the_results": {"notes": ["By Löwdin's projections, Cl1's p orbital along the axis of Vzz holds 1.65 electrons, and the two across it 1.93 each on average; Cl2's p orbital along the axis of Vzz holds 1.65 electrons, and the two across it 1.93 each on average. These counts move charge from anions to cations, so they compare only between sites with like neighbours, and to about 0.03 electron. In our tests such counts followed large changes of a gradient, but not always those of about 10%."]}, "run_times": {"this_property": ["r²SCAN+rVV10 single point with electric field gradients (12 atoms, 128 k-points): 50 s on 4 vCPUs (Intel Xeon).", "r²SCAN+rVV10 single point (12 atoms, 128 k-points): 38 s on 4 vCPUs (Intel Xeon).", "Together these used 5.9 vCPU-minutes."]}}